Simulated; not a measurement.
{"formula": "BiCu3Co4O12", "space_group": "Im-3", "property": "refractive index and optical absorption", "method": {"name": "r²SCAN+U by independent particles, moved to HSE06's gap, without excitons, local fields, phonons or spin–orbit coupling", "program": "dft"}, "notes": ["The onsets share the error of HSE06's gap. In our tests on eight compounds of Cr, Fe, Co or Ni without moments, HSE06's gap was always wider than the measured one, by 0.5 to 2.3 eV, about as much as it lay above plain r²SCAN's.", "The remaining notes are on the crystal's structure and ground state.", "r²SCAN binds monovalent Cu in oxides too weakly against divalent Cu and the metal, by about 0.1 eV for each Cu atom in our test against measurement. So it makes Cu₂O unstable against CuO and Cu, though the real one is stable.", "r²SCAN+U puts Cu's and Ag's filled d levels too high, so such a compound's gap is typically 0.8 to 1.5 eV too narrow, and can close."], "caution": "Some of these results are doubtful; see the notes after them.", "values": {"refractive_index_at_long_wavelengths": 2.82, "electronic_permittivity": 7.97, "refractive_index_at_589_nm": 3.2, "abbe_number": null, "onset_of_direct_absorption_at_1_per_μm_eV": 2.16, "onset_above_band_gap_eV": 0.42, "onset_of_direct_absorption_at_10_per_μm_eV": 2.7, "direct_absorption_at_589_nm_per_μm": 0.45, "efficiency_of_an_ideal_solar_cell_0.5_μm_thick_by_direct_absorption_percent": 17.0}, "structure": {"cell": {"a": 7.136}, "sites": [["Bi", "2a", 0, 0, 0], ["Cu", "6b", 0, 0.5, 0.5], ["Co", "8c", 0.25, 0.25, 0.25], ["O", "24g", 0, 0.1755, 0.3099]], "relaxed_in": "r²SCAN+U (U = 2.3 eV on Co)", "starting_structure": "a calculated one from the Alexandria database"}, "ground_state": {"method": "r²SCAN+U", "program": "dft", "energy_above_hull_meV_per_atom": 35, "magnetic_order": "none"}, "notes_on_the_results": {"notes": ["The shift to HSE06's gap, of 1.34 eV, is probably set by d or f levels. It would then be false for the other transitions, and this spectrum far from the real one.", "Every transition is moved up by 1.34 eV, which makes the least direct gap 1.87 eV, as in HSE06. The band gap in HSE06 is 1.74 eV, and without phonons nothing is absorbed between the two.", "The transition across r²SCAN+U's least direct gap, at Γ, is forbidden or nearly so: its Kane energy 2|p|²/m is under 0.01 eV. The first transition at that point whose mean Kane energy is 1 eV or more lies 2.15 eV higher.", "Up to 9 eV, the mean ε₂, smoothed by 0.1 eV, has peaks of 11 at 4.9 eV, 9.3 at 7.5 eV and 6.5 at 8.3 eV.", "Light of 589 nm lies above the direct gap, so the index there is the real part of a complex one, which we haven't tested and which can change fast with the wavelength. The index rises by 0.2768 from 656 to 486 nm, for an Abbe number of 8.0, which doesn't count, since the crystal absorbs at or near those wavelengths.", "Sunlight (AM1.5G) offers 21.5 mA/cm² above the band gap of 1.74 eV, of which a film 500 nm thick on a mirror, with no reflection at its front, absorbs 13.0 by direct transitions. With only the radiative loss of a perfect absorber with that gap, a film's efficiency would be 17.0%. That is as uncertain as the absorption near the edge.", "The shift exceeds the gap that it corrects, so the strength of the absorption near the edge is uncertain. If p, d or f levels of Bi form a band edge, spin–orbit coupling mixes them, which can brighten a weak or forbidden transition, though not one that parity forbids.", "Spin–orbit coupling, which is left out, narrows the band gap by 0.05 eV, but hardly changes the least direct one.", "If this gap lies between the filled and the empty d levels of Co, HSE06 may overstate it, since in pyrite it sets such levels over 1 eV farther apart than GW does (Zhang and Jiang, 2021, Front. Chem. 9, 747972). The onsets would then be too high, and the index too low.", "The remaining notes are on the crystal's structure and ground state.", "One compound that might be among its lowest competing phases, Cu₅Co₁₉O₃₂ (structure by analogy, space group R3m, with 56 atoms in its primitive cell), went uncalculated, so the energy above the hull may be too low."], "on_the_method": {"known_error": "In our test on pyrite, in which so large a shift was set by d levels, this method put the edge of absorption over 1 eV too high."}}, "run_times": {"this_property": ["HSE06 single point with band energies (20 atoms, 108 k-points, bands at 3 k-points): 52 s on 16 vCPUs (Intel Xeon).", "r²SCAN+U single point with independent-particle optics (20 atoms, 6×6×6 k-mesh, 173 bands, k·p interpolation between the k-points): 2.1 min on 4 vCPUs (AMD EPYC).", "r²SCAN+U single point with independent-particle optics (20 atoms, 6×6×6 k-mesh, 1 k-point for the optics, 45 empty bands): 67 s on 4 vCPUs (Intel Xeon).", "Together these used 27 vCPU-minutes."]}}